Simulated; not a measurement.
{"title": "Sc dissolved in TiC", "series": ["Guests in TiC, on the Ti site", "Sc in conducting carbides, on a metal's site"], "method": "Plane-wave PAW DFT in our DFT code, in a neutral periodic cell of the ideal crystal, of fixed size, at 0 K, with no zero-point energy or spin–orbit coupling. The learned potentials PET-MAD-S 1.6 and PET-OMat-S 1.0 proposed starting structures, and give none of the values. r²SCAN relaxed them with quicker settings: a 2×2×2 k-mesh, a smearing of 0.2 eV, coarser grids, larger cores for a host's late metals, and plane waves that fade out around 390 eV. r²SCAN's energies are single points at those structures, on a 6×6×6 mesh (interpolated from a coarser one) with that cutoff at 390 eV and a search for lower electronic and magnetic states, and are extrapolated from a smearing of 0.1 eV to none. PBEsol, RPBE and optB86b-vdW gave single points on the coarse mesh, with spin only where r²SCAN has moments and with those structures stretched to each one's own lattice, and take r²SCAN's correction for the mesh.", "definitions": "A solution energy is that of putting one guest atom in the crystal, and is positive where that costs energy. The guest comes from hexagonal close-packed Sc. A removed host atom goes to a reservoir at either of two limits. Each is where the host meets that pure element (hexagonal close-packed Ti; diamond) or, if that comes first, where the other element's vacancies cost nothing. Each method has its own limits, which are named as in r²SCAN. These are outer bounds, which ignore antisites, the host's other compounds and any that the guest would form. A relaxation volume is by how much the defect would swell a free crystal, from the cell's pressure. The strain energy is roughly what that swelling would take off the solution energy, and hasn't been taken off. A route's highest saddle includes the making of any vacancy, and so is its activation energy in equilibrium, along its easiest direction. Routes and sites that aren't listed aren't compared, and may be lower.", "known_errors": "These solution energies haven't been checked against measurements. In compounds, activation energies were on average 51% off the measured ones, and 9 of 10 were too high. That misses our mark for the values. In tests, a final mesh 1.6 times as dense moved 9 solution energies by 0.03 eV on average (0.9% of their size, and 0.06 eV at most). Cells of twice the size moved 15 solution energies by 0.05 eV on average (1.4% of their size, and 0.19 eV at most). VASP in our DFT code's place moved 9 solution energies by 0.01 eV on average (0.3% of their size, and 0.03 eV at most).", "doubts": ["Some of these results are doubtful; see the notes after them."], "host": {"name": "TiC", "structure": "rock salt", "space_group": "Fm-3m (225)", "r²SCAN lattice constants, Å": [4.328, 4.328, 4.328], "r²SCAN bulk modulus, GPa": 263, "supercell": "128 sites, at least 12.24 Å from their images", "formation energy, eV per atom": {"r²SCAN": -1.04, "PBEsol": -0.93, "RPBE": -0.88, "optB86b-vdW": -0.97}, "r²SCAN mean Bader charges, e": {"Ti": 1.79, "C": -1.79}, "r²SCAN chemical potentials, in eV from the pure elements'": {"Ti-rich (where C vacancies cost nothing)": {"Ti": -1.29, "C": -0.8}, "C-rich": {"Ti": -2.09, "C": 0.0}}}, "sites": {"on the Ti site": {"solution energy, eV": {"against pure Ti": {"r²SCAN": 1.31, "PBEsol": 1.36, "RPBE": 1.28, "optB86b-vdW": 1.24}, "Ti-rich (where C vacancies cost nothing)": {"r²SCAN": 0.02, "PBEsol": 0.17, "RPBE": 0.02, "optB86b-vdW": 0.16}, "C-rich": {"r²SCAN": -0.78, "PBEsol": -0.5, "RPBE": -0.48, "optB86b-vdW": -0.7}}, "agreement": "r²SCAN, PBEsol, RPBE and optB86b-vdW put its value against pure Ti from 1.24 to 1.36 eV, a spread of 9% of r²SCAN's value.", "in r²SCAN": {"guest's nearest atoms' distances, Å": {"C": [2.22, 2.22, 2.23, 2.23, 2.23, 2.23]}, "guest's Bader charge, e": 1.68, "guest's Bader volume, Å³": 8.3, "guest's moment, μB": 0.0, "relaxation volume, Å³": 4.3, "those distances in the perfect crystal, Å": {"C": [2.16, 2.16, 2.16, 2.16, 2.16, 2.16]}, "guest's distance from the site, Å": 0.0, "largest move of a host atom, Å": 0.06, "strain energy of the fixed cell, eV": 0.01, "atoms around the guest (x y z from it, Å)": "C 2.22 0.00 0.00; C 0.00 2.22 0.00; C 0.00 -2.23 0.00; C 0.00 0.00 2.23; C -2.23 0.00 0.00; C 0.00 0.00 -2.23; Ti 2.17 0.00 -2.17; Ti 0.00 2.17 -2.17; Ti 2.17 -2.17 0.00; Ti 2.17 2.17 0.00; Ti 2.17 0.00 2.17; Ti 0.00 -2.17 2.17; Ti 0.00 2.17 2.17; Ti -2.17 2.17 0.00; Ti -2.17 0.00 2.17; Ti -2.17 0.00 -2.17; Ti -2.17 -2.17 0.00; Ti 0.00 -2.17 -2.17"}}}, "compared": {"Ti-rich (where C vacancies cost nothing)": {"each route's highest saddle over the guest on its lowest site, eV": {"by Ti vacancies": {"r²SCAN": 10.8, "PBEsol": 10.74, "RPBE": 9.65, "optB86b-vdW": 10.8}}}, "C-rich": {"each route's highest saddle over the guest on its lowest site, eV": {"by Ti vacancies": {"r²SCAN": 10.0, "PBEsol": 10.07, "RPBE": 9.15, "optB86b-vdW": 9.94}}}}, "notes_on_the_results": {"doubts": ["The route by Ti vacancies has doubts, which its own record lists."]}, "run_times": ["r²SCAN relaxation of the perfect supercell, in our DFT code (128 atoms): 61 s on 16 vCPUs (AMD EPYC).", "r²SCAN single points at the full cutoff, on the fine mesh with a search for lower electronic states, and on the coarse mesh, in our DFT code (128 atoms): 355 s on 32 vCPUs (AMD EPYC).", "single points in PBEsol, RPBE, optB86b-vdW, in our DFT code (128 atoms): 114 s on 8 vCPUs (AMD EPYC).", "relaxations of a reference crystal or molecule in each functional, in our DFT code, 8 runs (2 to 8 atoms): 4 to 12 s each on 8 vCPUs (AMD EPYC).", "a search for single sites' forms with the learned potential PET-OMat-S 1.0, which only proposes structures (128 atoms): 88 s on 4 vCPUs (AMD EPYC).", "r²SCAN relaxations of one site, in our DFT code (128 atoms): 97 s on 8 vCPUs (Intel Xeon 6975P-C).", "r²SCAN single points at the full cutoff, on the fine mesh with a search for lower electronic states, and on the coarse mesh, in our DFT code (128 atoms): 27 s on one H100.", "single points in PBEsol, RPBE, optB86b-vdW, in our DFT code (128 atoms): 11 s on one H100."]}